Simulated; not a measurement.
{"material": "amorphous SiO₂/largely crystalline HfO₂ with an oxide layer of 75% Ta and 25% Ce", "family": "dipole layers between amorphous silica and largely crystalline hafnia", "design": {"dopant": "Ce", "codopant": "Ta", "share": 75}, "added_cations_1e14_per_cm2": {"Ce": 1.81, "Ta": 5.44}, "method": "Learned potentials made this structure. NEP89 quenched the two films, and PET-MAD relaxed them, and then, with every mass set to 25 u, melted the middle of the stack at 5000 K, held it at 3200 K for 4.5 ps, cooled it to 1400 K in 9 ps and then to 100 K, and relaxed it. r²SCAN at 500 eV (PAW, Γ point, dipole correction) then relaxed it for up to 12 steps, towards 0.12 eV/Å. Atoms tagged 0 stayed where the potentials put them, and those tagged 2 moved as one body. The undoped stacks' and crystalline oxides' values were calculated beforehand in the DFT code, with the same PAW files. A threshold shift is the vacuum step of a blank, which is the same stack with a layer of HfO₂, less this stack's.", "check_against_measurements": "This method missed its check: for six elements, differences between mean shifts were 0.32 V off, where 0.25 was allowed and predicting no change gives 0.44. That supports a large change's direction, and not its size. The other quantities are unchecked. No measured shift was compared for Ce.", "limits": "There is no silicon channel, gate metal or fixed charge, and the layer was put at the interface by hand. The potentials have no explicit long-range electrostatics. PET-MAD's energies favour large dipoles more than r²SCAN's do, so it probably exaggerates differences between layers. The slab's free faces can set its gap. The melt's height is fixed by an assumed volume for each oxide, which the added thickness mostly repeats.", "note": "This is one small glass. Its step scatters from glass to glass by 0.6 to 1.2 V, depending on the layer, so only the mean of many is a prediction. A state's shares are as the DFT code divides it among the atoms, and another division would give other shares.", "zero_of_the_shifts": "The blank only adds HfO₂ to HfO₂, which should shift nothing, yet its vacuum step lies 0.26 ± 0.05 V from that of the stack with no layer, for an unknown cause. So the zero of these shifts is unsure by about that much, and those from the blank were mostly more negative than the measured ones.", "threshold_shift_of_all_cells_V": {"mean": -0.377, "standard_error": 0.063, "cells": 125, "mean_from_the_stack_with_no_layer": -0.113}, "r2SCAN": {"vacuum_step_hafnia_less_silica_eV": -0.225, "slab_gap_eV": 0.552, "highest_filled_state_shares": {"O": 0.95, "Si": 0.0, "Hf": 0.05, "Ce": 0.0, "Ta": 0.0}, "lowest_empty_state_shares": {"O": 0.03, "Si": 0.0, "Hf": 0.0, "Ce": 0.97, "Ta": 0.0}, "threshold_shift_V": -1.19, "largest_force_left_eV_per_angstrom": 0.086, "dopants": {"Ce": {"effective_coordination_number": 4.8, "oxygen_bond_angstrom": 2.222, "share_of_its_oxygens_on_Si": 0.0, "share_of_its_oxygens_on_Hf": 0.6}, "Ta": {"effective_coordination_number": 5.02, "oxygen_bond_angstrom": 1.941, "share_of_its_oxygens_on_Si": 0.1, "share_of_its_oxygens_on_Hf": 0.73}}, "Si_O_Si_bridges": 45, "oxygens_on_one_Si": 6, "O_O_bonds": 0}, "structure_from_the_learned_potentials": {"cell_angstrom": [10.5, 10.5, 30.0], "elements": "O O O O O Si Si O Si Si Si O Si Si O O O Si O Si Si O O Si Si Si O O O O O Si O O O O O O O O Si O O O Si O O O O O O O O Si O O O Si Si O Si Si Si O Si O Si O O O O O Hf O O O Hf O Hf O O O O O O O Hf O O O Hf Hf O O O O Hf O O O O O O Hf Hf O Hf O Hf O O Hf O O Hf Hf O O Hf O Hf O Hf O Hf O Hf O O Hf O Hf O O Hf O O O O O O O Hf Hf O O O O Ce O O Ce O O O Ta O O Ta O O O Ta Ta O Ta O O Ta O O", "tags": "101011000000111100101101001100010011001110100001010111001011010010110110211222221212112212212221212111111112222111222112211211122212121221211211111111111111111111111111111", "positions_angstrom": [[9.66, 7.387, 10.644], [6.463, 9.793, 5.409], [4.082, 8.827, 15.311], [7.145, 3.904, 5.79], [6.259, 6.499, 17.27], [9.292, 0.81, 9.156], [5.062, 9.721, 6.247], [4.737, 3.018, 6.333], [2.286, 0.317, 6.326], [1.471, 7.931, 7.595], [6.609, 5.971, 8.682], [3.157, 4.156, 8.063], [2.163, 5.755, 11.81], [9.604, 5.953, 11.416], [1.208, 8.174, 9.192], [2.956, 4.482, 12.472], [5.326, 6.929, 8.307], [5.747, 4.28, 6.524], [2.629, 7.11, 12.511], [3.699, 2.698, 7.522], [0.146, 8.648, 10.324], [5.364, 0.252, 10.769], [3.79, 0.089, 5.69], [2.704, 2.978, 11.863], [8.681, 3.822, 6.357], [6.807, 9.943, 8.676], [9.847, 9.994, 9.93], [3.101, 0.209, 10.142], [4.597, 8.189, 6.137], [6.177, 4.528, 8.075], [0.676, 4.201, 8.701], [4.298, 1.372, 10.19], [8.748, 3.639, 7.977], [8.982, 10.395, 5.47], [0.575, 5.564, 11.996], [6.616, 6.252, 10.263], [1.889, 9.407, 7.038], [8.011, 6.479, 7.961], [9.724, 2.2, 9.891], [7.65, 0.776, 9.103], [2.136, 4.329, 9.313], [4.516, 2.015, 8.741], [1.912, 2.145, 12.966], [9.978, 0.842, 7.686], [9.97, 1.032, 6.07], [5.452, 10.163, 7.786], [8.366, 7.775, 5.647], [2.077, 3.078, 10.378], [2.732, 6.909, 7.343], [0.946, 8.963, 11.707], [0.962, 0.732, 5.462], [8.952, 6.675, 16.426], [4.187, 2.393, 11.488], [2.134, 8.635, 12.734], [9.45, 2.54, 5.71], [2.49, 1.681, 7.2], [4.53, 8.204, 10.571], [7.912, 9.303, 5.988], [4.089, 9.69, 11.001], [6.88, 8.855, 9.879], [9.066, 6.73, 6.701], [6.108, 7.742, 10.75], [4.341, 6.862, 6.998], [4.889, 5.607, 6.093], [2.541, 9.372, 15.558], [9.337, 5.275, 6.02], [9.718, 3.703, 9.265], [3.428, 9.585, 12.476], [0.046, 7.358, 7.032], [2.473, 5.648, 10.197], [9.191, 4.766, 10.377], [7.828, 9.237, 7.621], [9.633, 9.418, 23.051], [1.932, 6.011, 20.268], [0.969, 3.283, 16.185], [0.246, 0.668, 22.772], [6.965, 7.667, 24.142], [5.813, 2.418, 24.582], [4.374, 2.416, 23.062], [3.005, 9.409, 24.524], [10.201, 7.534, 18.841], [0.561, 5.918, 24.587], [0.164, 0.828, 15.169], [5.814, 5.921, 24.582], [7.05, 4.772, 14.992], [1.795, 9.107, 19.911], [6.966, 4.168, 24.147], [3.004, 5.912, 24.535], [6.367, 7.797, 20.374], [0.247, 4.166, 22.775], [9.63, 2.418, 23.054], [3.075, 7.652, 20.448], [2.968, 0.666, 22.576], [5.494, 4.166, 22.766], [3.005, 2.408, 24.54], [5.186, 1.755, 16.95], [9.632, 5.918, 23.05], [1.123, 3.617, 20.12], [0.562, 2.415, 24.591], [8.603, 2.543, 16.012], [3.894, 2.297, 20.603], [4.321, 5.932, 20.904], [7.52, 10.386, 15.81], [5.338, 0.269, 15.737], [0.158, 5.48, 19.52], [6.136, 4.786, 12.592], [0.376, 7.265, 16.61], [5.495, 7.664, 22.756], [4.376, 5.914, 23.061], [2.971, 7.654, 22.576], [8.252, 2.421, 24.519], [8.368, 7.624, 20.351], [6.433, 0.848, 19.563], [7.742, 5.926, 19.217], [1.714, 7.663, 24.161], [1.712, 4.163, 24.167], [8.221, 4.168, 22.562], [1.12, 0.933, 19.543], [1.809, 2.007, 14.947], [8.221, 0.672, 22.562], [6.962, 0.668, 24.145], [9.57, 6.103, 21.005], [10.472, 9.566, 19.039], [8.252, 9.418, 24.512], [3.169, 4.247, 20.233], [2.88, 4.011, 18.204], [2.916, 0.45, 20.375], [2.969, 4.155, 22.583], [0.562, 9.415, 24.589], [4.378, 9.414, 23.053], [9.686, 9.217, 16.818], [1.714, 0.664, 24.163], [1.057, 5.776, 17.738], [0.249, 7.668, 22.767], [5.767, 6.117, 19.294], [5.814, 9.418, 24.575], [8.253, 5.922, 24.514], [4.236, 9.422, 20.921], [8.223, 7.666, 22.56], [5.122, 4.136, 19.415], [3.697, 6.092, 16.666], [5.492, 0.668, 22.76], [5.696, 9.406, 19.191], [7.794, 8.383, 16.744], [2.987, 0.461, 15.601], [3.305, 3.517, 15.226], [4.936, 6.134, 14.374], [9.354, 2.28, 20.895], [5.258, 3.584, 14.06], [7.775, 8.92, 18.705], [8.631, 6.057, 12.708], [7.971, 4.56, 17.02], [9.533, 9.335, 20.737], [1.798, 8.784, 16.839], [4.349, 7.685, 18.897], [9.152, 0.847, 16.26], [6.41, 7.68, 12.33], [9.575, 0.949, 18.157], [10.303, 2.395, 19.428], [9.667, 3.954, 18.49], [4.098, 0.399, 18.799], [5.761, 9.113, 17.112], [4.987, 7.16, 15.922], [2.244, 4.71, 16.515], [6.952, 3.125, 18.135], [6.911, 6.236, 13.538], [1.361, 6.059, 15.369], [5.527, 1.468, 14.209], [5.418, 2.195, 18.813], [6.82, 7.658, 15.009], [1.657, 8.943, 14.251]]}, "structure_after_r2SCAN": {"cell_angstrom": [10.5, 10.5, 30.0], "elements": "O O O O O Si Si O Si Si Si O Si Si O O O Si O Si Si O O Si Si Si O O O O O Si O O O O O O O O Si O O O Si O O O O O O O O Si O O O Si Si O Si Si Si O Si O Si O O O O O Hf O O O Hf O Hf O O O O O O O Hf O O O Hf Hf O O O O Hf O O O O O O Hf Hf O Hf O Hf O O Hf O O Hf Hf O O Hf O Hf O Hf O Hf O Hf O O Hf O Hf O O Hf O O O O O O O Hf Hf O O O O Ce O O Ce O O O Ta O O Ta O O O Ta Ta O Ta O O Ta O O", "tags": "101011000000111100101101001100010011001110100001010111001011010010110110211222221212112212212221212111111112222111222112211211122212121221211211111111111111111111111111111", "positions_angstrom": [[9.668, 7.409, 10.64], [6.463, 9.793, 5.409], [4.227, 8.743, 15.352], [7.145, 3.904, 5.79], [6.524, 6.241, 17.153], [9.308, 0.807, 9.166], [5.062, 9.721, 6.247], [4.737, 3.018, 6.333], [2.286, 0.317, 6.326], [1.471, 7.931, 7.595], [6.609, 5.971, 8.682], [3.157, 4.156, 8.063], [2.176, 5.756, 11.796], [9.619, 5.965, 11.392], [1.219, 8.186, 9.192], [2.94, 4.481, 12.449], [5.326, 6.929, 8.307], [5.747, 4.28, 6.524], [2.697, 7.098, 12.477], [3.699, 2.698, 7.522], [0.177, 8.656, 10.346], [5.384, 0.244, 10.754], [3.79, 0.089, 5.69], [2.777, 2.99, 11.828], [8.681, 3.822, 6.357], [6.807, 9.943, 8.676], [9.882, 10.007, 9.95], [3.113, 0.219, 10.155], [4.597, 8.189, 6.137], [6.177, 4.528, 8.075], [0.676, 4.201, 8.701], [4.319, 1.373, 10.188], [8.748, 3.639, 7.977], [8.982, 10.395, 5.47], [0.584, 5.603, 11.988], [6.609, 6.24, 10.26], [1.889, 9.407, 7.038], [8.011, 6.479, 7.961], [9.73, 2.204, 9.893], [7.666, 0.764, 9.112], [2.139, 4.33, 9.308], [4.516, 2.015, 8.741], [2.011, 2.069, 12.867], [9.978, 0.842, 7.686], [9.97, 1.032, 6.07], [5.452, 10.163, 7.786], [8.366, 7.775, 5.647], [2.131, 3.07, 10.347], [2.732, 6.909, 7.343], [0.98, 8.936, 11.741], [0.962, 0.732, 5.462], [9.204, 6.535, 16.195], [4.262, 2.417, 11.457], [2.19, 8.603, 12.752], [9.45, 2.54, 5.71], [2.49, 1.681, 7.2], [4.521, 8.209, 10.542], [7.912, 9.303, 5.988], [4.104, 9.693, 10.998], [6.877, 8.841, 9.873], [9.066, 6.73, 6.701], [6.09, 7.73, 10.741], [4.341, 6.862, 6.998], [4.889, 5.607, 6.093], [2.706, 9.318, 15.587], [9.337, 5.275, 6.02], [9.723, 3.703, 9.261], [3.461, 9.584, 12.482], [0.046, 7.358, 7.032], [2.467, 5.658, 10.178], [9.203, 4.778, 10.356], [7.828, 9.237, 7.621], [10.064, 9.243, 22.89], [2.338, 5.878, 19.936], [1.134, 3.211, 15.99], [0.677, 0.494, 22.61], [7.396, 7.493, 23.981], [6.244, 2.243, 24.42], [4.805, 2.242, 22.9], [3.436, 9.235, 24.362], [10.572, 7.411, 18.613], [0.992, 5.744, 24.426], [0.351, 0.708, 14.963], [6.245, 5.747, 24.42], [7.271, 4.634, 14.873], [2.226, 8.946, 19.825], [7.396, 3.994, 23.986], [3.435, 5.738, 24.374], [6.811, 7.625, 20.243], [0.678, 3.992, 22.613], [10.061, 2.244, 22.892], [3.496, 7.469, 20.307], [3.399, 0.492, 22.415], [5.924, 3.992, 22.604], [3.436, 2.234, 24.379], [5.47, 1.677, 16.767], [10.063, 5.744, 22.889], [1.496, 3.46, 19.979], [0.992, 2.241, 24.43], [8.82, 2.355, 15.893], [4.296, 2.13, 20.38], [4.713, 5.761, 20.755], [7.714, 10.264, 15.709], [5.566, 0.088, 15.67], [0.52, 5.261, 19.343], [6.079, 4.68, 12.607], [0.6, 7.152, 16.405], [5.926, 7.49, 22.594], [4.807, 5.74, 22.899], [3.402, 7.48, 22.414], [8.683, 2.247, 24.358], [8.814, 7.49, 20.179], [6.838, 0.748, 19.348], [8.186, 5.772, 19.023], [2.144, 7.489, 23.999], [2.143, 3.988, 24.006], [8.652, 3.993, 22.401], [1.592, 0.775, 19.337], [1.972, 1.898, 14.828], [8.652, 0.498, 22.401], [7.393, 0.494, 23.983], [10.008, 5.966, 20.828], [10.981, 9.392, 18.849], [8.683, 9.244, 24.35], [3.525, 4.104, 20.062], [3.129, 3.89, 18.004], [3.335, 0.276, 20.23], [3.4, 3.981, 22.422], [0.993, 9.241, 24.427], [4.809, 9.24, 22.892], [9.914, 9.056, 16.477], [2.145, 0.49, 24.001], [1.072, 5.505, 17.442], [0.68, 7.494, 22.605], [6.208, 5.94, 19.179], [6.244, 9.243, 24.413], [8.684, 5.747, 24.353], [4.678, 9.255, 20.755], [8.654, 7.491, 22.398], [5.418, 3.994, 19.207], [3.756, 6.11, 16.742], [5.922, 0.494, 22.598], [6.114, 9.254, 19.083], [8.059, 8.234, 16.561], [3.137, 0.397, 15.587], [3.52, 3.38, 15.101], [5.084, 6.009, 14.515], [9.792, 2.039, 20.752], [5.575, 3.359, 14.126], [8.111, 8.767, 18.513], [8.617, 6.03, 12.654], [8.393, 4.399, 16.855], [9.99, 9.167, 20.534], [1.952, 8.767, 16.899], [4.795, 7.522, 18.764], [9.404, 0.653, 16.122], [6.354, 7.63, 12.323], [10.009, 0.736, 17.969], [10.712, 2.18, 19.278], [9.96, 3.701, 18.41], [4.506, 0.218, 18.622], [6.037, 8.917, 17.004], [5.142, 7.064, 16.055], [2.472, 4.592, 16.344], [7.231, 3.084, 17.935], [6.904, 6.175, 13.504], [1.684, 6.013, 15.189], [5.706, 1.238, 14.097], [5.742, 2.047, 18.646], [6.962, 7.567, 14.92], [1.785, 8.839, 14.31]]}, "run_times": ["melt and quench of 2 cells with the learned potential PET-MAD, 64 runs (171 atoms): 2,213 to 5,624 s each on 4 vCPUs (AMD EPYC, Intel Xeon).", "r²SCAN relaxation, 128 runs (171 atoms): 453 to 12,162 s each on 16 vCPUs (AMD EPYC, Intel Xeon).", "HSE06 single point, 4 runs (171 atoms): 829 to 1,451 s each on 16 vCPUs (Intel Xeon)."]}